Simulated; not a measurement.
{"material": "amorphous C₃₇Si₃₂N₃₁ at 2.604 g/cm³", "family": "covalent amorphous films", "design": {"base": "Si", "second": "C", "second_percent": 37, "third": "N", "third_percent": 31, "fourth": null, "fourth_percent": 0, "packing": 86}, "nominal_atomic_percent": {"C": 37.0, "N": 31.0, "Si": 32.0}, "method": "One cell of this glass, which learned potentials quenched from the melt and DFT then relaxed. One cell's values scatter about the glass's. Springs hindered gas molecules from forming while it was hot, and where there is Si they also hinder any O from bonding to C or H. The density is an input. So fast a quench leaves far more dangling bonds than a real film has, and the composition may really crystallise or unmix. VASP then calculated the cells in r²SCAN+rVV10 at one k-point, without spin. A cell counts as relaxed if no force is over 0.15 eV/Å. A learned potential proposes how the ions follow a strain or a field, and directions in which it slides are pinned. That can leave one cell's modulus a fifth too high. The moduli are Voigt's averages, an upper bound. Neighbours are counted within 0.4 Å of the sum of their covalent radii but not across four-membered rings, and their means are over the atoms other than hydrogen. The mean bond length averages each kind of bond's median, and leaves out bonds to hydrogen. The formation energy is from the elements' crystals and molecules, whose runs had their own cutoff and k-meshes, with no correction. The electrons' responses are plain r²SCAN's. The spectrum is of independent electrons on a finer mesh, with the empty bands raised by HSE06's shift. The index is at 633 nm, from ε∞ in a finite field, with that spectrum's dispersion. A defect's absorption can pull a cell's index below √ε∞.", "check_against_measurements": {"summary": "Against measurements on deposited films, at their measured densities, this method's mean error, and its root-mean-square error in a change, were: Young's modulus 15% high and 31% (9 cases, and 4 with no value); index 31% high and 76% (10 cases, and 7 with no value); dielectric constant κ 4% low and 23% (13 cases, and 1 with no value). Over amorphous materials of all sorts, they were 1% high and 2% for 50 bond lengths, and 1% high and 13% for 53 coordination numbers. The index did no better than predicting no change. No formation energy or thermal conductivity was compared.", "properties": {"Young's modulus": {"bar": "missed, with an error in a change of 31%, against a bar of 22% and 143% for predicting no change", "least_change_taken_as_resolved": "37%"}, "dielectric constant κ": {"bar": "missed, with an error in a change of 23%, against a bar of 15% and 40% for predicting no change", "least_change_taken_as_resolved": "27%"}, "mean bond length": {"bar": "missed, with an error in a change of 2.7% among films, against a bar of 2% and 22% for predicting no change", "least_change_taken_as_resolved": "4%"}, "mean coordination number": {"bar": "missed, with an error in a change of 13% (15% among films), against a bar of 10% and 69% for predicting no change", "least_change_taken_as_resolved": "17%"}}, "failed": {"refractive index": "an error in a change of 76%, against a bar of 3.5% and 18% for predicting no change"}}, "atoms_in_the_cell": {"C": 36, "N": 30, "Si": 31}, "density_g_per_cm3": 2.604, "youngs_modulus_gpa": 213.582, "mean_coordination": 3.361, "mean_bond_length_angstrom": 1.708, "formation_energy_ev_per_atom": -0.211, "pressure_gpa": -3.742, "bulk_modulus_gpa": 131.32, "shear_modulus_gpa": 86.898, "hse06_gap_between_levels_at_gamma_ev": 0.155, "failures": ["It gave no response to a field. Its gap in r²SCAN is under 0.25 eV, which is too narrow for a finite field."], "structure_from_the_learned_potential": {"cubic_cell_side_angstrom": 10.319, "positions_angstrom": {"C": [[9.482, 4.288, 5.714], [5.322, 0.565, 4.483], [5.985, 1.481, 6.564], [9.997, 3.19, 9.006], [8.107, 1.746, 6.929], [5.885, 8.865, 3.411], [2.221, 4.416, 2.672], [7.103, 0.457, 6.832], [3.32, 9.651, 0.691], [3.396, 7.644, 1.953], [4.007, 8.925, 1.666], [3.207, 0.509, 3.576], [1.262, 3.74, 1.949], [5.967, 9.591, 4.779], [7.947, 6.177, 9.007], [2.825, 5.325, 1.81], [9.287, 5.703, 2.224], [0.1, 4.101, 6.809], [2.258, 0.083, 4.23], [7.333, 9.833, 5.452], [0.341, 2.709, 2.215], [8.701, 1.975, 5.666], [1.972, 7.833, 1.957], [1.01, 2.378, 9.086], [5.424, 1.678, 5.304], [4.946, 9.474, 2.635], [3.723, 6.336, 2.286], [8.608, 5.187, 8.088], [1.264, 7.6, 3.105], [1.261, 4.159, 0.594], [0.389, 3.09, 10.283], [9.725, 4.348, 8.113], [4.622, 0.543, 3.178], [10.041, 2.292, 1.065], [9.267, 3.071, 5.043], [2.256, 5.185, 0.464]], "N": [[8.179, 8.729, 8.763], [5.195, 1.938, 0.555], [6.326, 6.021, 3.317], [6.021, 7.865, 7.277], [6.611, 4.271, 5.946], [3.784, 8.701, 7.45], [8.477, 4.851, 2.23], [5.599, 9.776, 9.355], [4.821, 6.791, 9.561], [8.287, 7.037, 6.148], [7.194, 7.388, 0.96], [6.137, 4.713, 0.709], [4.236, 4.51, 4.532], [1.323, 0.832, 6.824], [3.295, 1.249, 8.874], [2.375, 6.295, 8.052], [9.971, 8.188, 0.766], [1.892, 5.6, 5.29], [4.016, 7.322, 4.913], [6.814, 3.208, 8.839], [1.599, 8.251, 6.088], [1.593, 2.804, 4.773], [1.455, 9.135, 8.909], [4.098, 4.029, 9.245], [2.664, 3.533, 7.086], [8.129, 0.938, 9.651], [8.527, 7.9, 3.425], [6.138, 3.22, 3.054], [9.848, 9.544, 5.23], [7.425, 0.997, 2.127]], "Si": [[1.152, 9.866, 5.598], [8.569, 7.698, 10.141], [2.89, 2.915, 8.66], [8.505, 1.286, 0.954], [2.226, 8.057, 7.678], [1.522, 8.794, 0.366], [1.813, 5.082, 6.91], [8.094, 5.295, 6.258], [2.191, 7.22, 4.812], [5.875, 1.697, 2.173], [6.402, 6.22, 10.202], [4.857, 8.345, 6.05], [6.975, 7.547, 2.712], [7.185, 10.118, 8.704], [1.664, 0.592, 8.526], [8.862, 0.516, 4.574], [9.896, 7.526, 2.422], [4.99, 8.299, 8.61], [4.373, 0.555, 10.039], [5.559, 3.46, 4.699], [3.42, 5.681, 9.389], [0.159, 2.202, 3.914], [7.618, 7.492, 7.69], [6.604, 3.067, 7.169], [4.649, 6.07, 3.863], [6.677, 4.64, 2.326], [5.537, 3.422, 10.017], [8.371, 2.329, 8.689], [2.519, 4.224, 4.405], [1.329, 2.578, 6.441], [8.562, 8.408, 5.14]]}}, "structure_relaxed_by_dft": {"cubic_cell_side_angstrom": 10.319, "positions_angstrom": {"C": [[9.476, 4.317, 5.64], [5.318, 0.553, 4.497], [5.98, 1.497, 6.566], [10.018, 3.2, 8.991], [8.095, 1.803, 6.945], [5.872, 8.845, 3.435], [2.251, 4.416, 2.666], [7.093, 0.481, 6.859], [3.238, 9.704, 0.75], [3.396, 7.632, 1.947], [3.961, 8.927, 1.702], [3.221, 0.474, 3.579], [1.267, 3.776, 1.938], [5.952, 9.578, 4.811], [7.934, 6.166, 9.004], [2.849, 5.343, 1.822], [9.33, 5.687, 2.182], [0.105, 4.103, 6.778], [2.227, 0.088, 4.199], [7.321, 9.847, 5.471], [0.36, 2.738, 2.211], [8.721, 1.981, 5.677], [1.96, 7.761, 1.826], [1.016, 2.368, 9.09], [5.422, 1.677, 5.295], [4.948, 9.458, 2.633], [3.753, 6.353, 2.334], [8.584, 5.158, 8.056], [1.304, 7.607, 3.04], [1.259, 4.212, 0.591], [0.401, 3.135, 10.278], [9.693, 4.309, 8.064], [4.632, 0.53, 3.175], [10.041, 2.334, 1.064], [9.258, 3.067, 5.017], [2.257, 5.255, 0.48]], "N": [[8.158, 8.738, 8.782], [5.189, 1.92, 0.578], [6.375, 5.989, 3.338], [6.03, 7.868, 7.299], [6.596, 4.283, 5.952], [3.781, 8.682, 7.464], [8.505, 4.846, 2.178], [5.582, 9.766, 9.393], [4.818, 6.774, 9.561], [8.299, 7.052, 6.149], [7.175, 7.376, 0.971], [6.128, 4.699, 0.73], [4.25, 4.5, 4.525], [1.308, 0.828, 6.814], [3.3, 1.224, 8.875], [2.375, 6.291, 8.05], [9.921, 8.243, 0.78], [1.916, 5.599, 5.279], [4.047, 7.301, 4.938], [6.794, 3.193, 8.87], [1.617, 8.25, 6.062], [1.612, 2.78, 4.76], [1.448, 9.126, 8.899], [4.082, 4.012, 9.259], [2.646, 3.535, 7.09], [8.121, 0.951, 9.677], [8.523, 7.912, 3.423], [6.179, 3.199, 3.063], [9.849, 9.55, 5.191], [7.452, 0.952, 2.159]], "Si": [[1.145, 9.861, 5.588], [8.543, 7.715, 10.153], [2.902, 2.889, 8.648], [8.532, 1.275, 0.975], [2.216, 8.042, 7.665], [1.461, 8.824, 0.355], [1.796, 5.084, 6.907], [8.102, 5.301, 6.219], [2.226, 7.214, 4.786], [5.908, 1.683, 2.176], [6.401, 6.196, 10.208], [4.866, 8.324, 6.081], [6.97, 7.538, 2.717], [7.166, 10.134, 8.732], [1.659, 0.591, 8.516], [8.85, 0.547, 4.569], [9.897, 7.565, 2.426], [4.988, 8.291, 8.629], [4.343, 0.543, 10.081], [5.571, 3.455, 4.697], [3.415, 5.677, 9.397], [0.16, 2.217, 3.9], [7.628, 7.496, 7.699], [6.63, 3.081, 7.185], [4.695, 6.059, 3.878], [6.709, 4.621, 2.331], [5.518, 3.407, 10.039], [8.378, 2.348, 8.711], [2.528, 4.212, 4.396], [1.305, 2.58, 6.43], [8.555, 8.428, 5.142]]}}, "run_times": ["melt and quenches on learned NEPs in LAMMPS, and an anneal on PET-MAD-S 1.6, 6 runs (97 to 103 atoms): 3,397 to 5,916 s each on 4 vCPUs (AMD EPYC).", "r²SCAN+rVV10 relaxation in VASP, 6 runs (97 to 103 atoms): 253 to 1,750 s each on 16 vCPUs (AMD EPYC, Intel Xeon).", "r²SCAN response to a field in VASP, with no result, 3 runs: 46 to 92 s each on 16 vCPUs (AMD EPYC, Intel Xeon).", "r²SCAN+rVV10 elastic constants in VASP, 6 runs (97 to 103 atoms): 630 to 2,008 s each on 16 vCPUs (AMD EPYC, Intel Xeon).", "HSE06 levels in VASP, 4 runs (97 to 103 atoms): 79 to 771 s each on 16 vCPUs (AMD EPYC, Intel Xeon).", "r²SCAN optical spectrum in VASP, 4 runs (97 to 103 atoms): 459 to 1,199 s each on 16 vCPUs (AMD EPYC).", "r²SCAN response to a field in VASP (103 atoms): 1,562 s on 16 vCPUs (Intel Xeon).", "a step, with no result: 12,574 s on 16 vCPUs (AMD EPYC).", "r²SCAN+rVV10 force constants in VASP (103 atoms): 668 s on 16 vCPUs (AMD EPYC)."]}